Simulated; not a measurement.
{"formula": "NiCoSb2S2", "space_group": "P2_1", "property": "relaxed structure and formation energy", "method": {"name": "r²SCAN", "program": "dft", "known_error": "On magnetic metals in our tests, it missed measured formation enthalpies by 0.08 eV per atom and volumes by 2% on average. Its competing phases and elements may have used any of our builds. Put on one zero, their energies agreed within 0.13 meV per atom in nine of ten, but about one magnetic run in fifty ended in another state."}, "notes": ["A learned potential took the relaxation's first steps, and DFT finished it. No distortion of lower symmetry was looked for, except any that an order of spins or orbitals brings, so the crystal may be unstable against one.", "The values with spin–orbit coupling rest on a further run, with no atom moved and the spins started along c. All the others leave it out.", "The hull is built from a list of measured and predicted phases of these elements, in the same method. Most of those were relaxed by a learned potential and then loosely by DFT, which in a few left the potential's cell as it was.", "In our tests the cohesive energies of 22 transition metals missed by 0.4 eV per atom on average, and a compound carries its elements' errors in proportion.", "The states at the Fermi level are averaged over about 0.1 eV.", "A label such as Sb1 counts that element's sites, in the structure's order.", "Our list of phases has no other structure of this formula, so none was compared.", "The relaxed crystal is itself among the listed phases, one from the Materials Project.", "r²SCAN can give a metal moments that are too large, or that the real one lacks, and can choose the wrong order."], "values": {"formation_energy_eV_per_atom": -0.344, "energy_above_hull_meV_per_atom": 20, "cohesive_energy_eV_per_atom": 3.74, "band_gap_eV": 0.0, "states_at_fermi_level_per_eV_per_atom": 0.17, "unenhanced_sommerfeld_coefficient_mJ_per_K2_per_mol_of_atoms": 0.41, "density_g_per_cm3": 6.87, "volume_Å3_per_atom": 17.14, "magnetic_order": "ferromagnetic", "kind_of_order_is_decided_in_this_method": true, "net_moment_μB_per_formula_unit": 1.0, "formation_energy_with_spin_orbit_eV_per_atom": -0.342, "band_gap_with_spin_orbit_eV": 0.0, "states_at_fermi_level_with_spin_orbit_per_eV_per_atom": 0.18, "dimensions_of_bonding": 3, "is_polar": true, "nearest_neighbours_Å": {"Co–S": 2.34, "Ni–S": 2.38, "Co–Sb": 2.51, "Sb–S": 2.51}, "neighbours": {"Ni": "3 S (1 at 2.38, 1 at 2.39 and 1 at 2.40 Å) and 3 Sb (2 at 2.56 and 1 at 2.57 Å)", "Co": "3 S (1 at 2.34, 1 at 2.35 and 1 at 2.36 Å) and 3 Sb (1 at 2.51 and 2 at 2.52 Å)", "Sb1": "1 Co at 2.51 Å, 1 S at 2.51 Å and 2 Ni at 2.56 Å [4 more S at 3.23 to 3.33 Å]", "Sb2": "1 S at 2.52 Å, 2 Co at 2.52 Å and 1 Ni at 2.57 Å [5 more S at 3.25 to 3.33 Å]", "S1": "1 Co at 2.34 Å, 2 Ni at 2.38 and 2.39 Å and 1 Sb at 2.51 Å", "S2": "2 Co at 2.35 and 2.36 Å, 1 Ni at 2.40 Å and 1 Sb at 2.52 Å"}, "shortest_distances_of_other_pairs_Å": {"Sb–Sb": 3.58}, "lowest_mixture_of_other_formulas": [{"formula": "NiCo2S4", "space_group": "Fd-3m", "share_of_atoms": 0.365, "formation_energy_eV_per_atom": -0.539, "structure_is_from": "the Materials Project"}, {"formula": "NiSb2", "space_group": "Pnnm", "share_of_atoms": 0.344, "formation_energy_eV_per_atom": -0.193, "structure_is_from": "the Materials Project"}, {"formula": "CoSbS", "space_group": "Pbca", "share_of_atoms": 0.188, "formation_energy_eV_per_atom": -0.37, "structure_is_from": "the Materials Project"}, {"formula": "Sb2S3", "space_group": "Pnma", "share_of_atoms": 0.104, "formation_energy_eV_per_atom": -0.304, "structure_is_from": "the Materials Project"}], "energy_above_that_mixture_meV_per_atom": 20}, "structure": {"cell": {"a": 5.905, "b": 5.903, "c": 5.901, "beta": 89.97}, "sites": [["Ni", "2a", 0.0175, 0, 0.2324], ["Co", "2a", 0.4843, 0.0338, 0.7333], ["Sb", "2a", 0.1299, 0.3937, 0.3744], ["Sb", "2a", 0.3781, 0.6462, 0.8781], ["S", "2a", 0.1247, 0.1356, 0.8661], ["S", "2a", 0.385, 0.8959, 0.3733]], "relaxed_in": "r²SCAN", "before_relaxation": {"source": "a calculated one from the Materials Project", "space_group": "P2_1", "cell": {"a": 5.876, "b": 5.885, "c": 5.882, "beta": 90.15}, "sites": [["Ni", "2a", 0.0218, 0, 0.2286], ["Co", "2a", 0.4806, 0.0415, 0.7297], ["Sb", "2a", 0.1364, 0.3913, 0.3803], ["Sb", "2a", 0.3732, 0.6552, 0.8832], ["S", "2a", 0.125, 0.1395, 0.8668], ["S", "2a", 0.3842, 0.8989, 0.3737]]}}, "notes_on_the_results": {"notes": ["Through its 3 S, Ni shares corners with 2 Ni (Ni–S–Ni 115°) and 4 Co. Through its 3 S, Co shares corners with 4 Ni and 2 Co (Co–S–Co 118°). That count leaves out Sb.", "The formation energy is relative to ferromagnetic fcc Ni, ferromagnetic fcc Co (lower in r²SCAN than its usual form), rhombohedral Sb and orthorhombic S₈.", "Its electrons could fill whole bands, but these overlap the next by at least 0.70 eV."]}, "run_times": {"relaxation_and_ground_state": ["r²SCAN single point, 2 runs (12 atoms): 21 s (150 k-points, light settings) and 24 s (48 k-points, spin-polarised) on 4 vCPUs (AMD EPYC).", "r²SCAN single point, 29 runs (spin-polarised): from 12 s (12 atoms, 144 k-points, light settings) to 67 s (24 atoms, 216 k-points) on 16 vCPUs (AMD EPYC), summing to 13 min.", "r²SCAN relaxation, 4 runs (spin-polarised): from 38 s (12 atoms, 200 k-points, 6 steps) to 63 s (24 atoms, 100 k-points, 5 steps) on 16 vCPUs (AMD EPYC), summing to 3.6 min.", "r²SCAN single point (12 atoms, 150 k-points, spin-polarised, light settings): 3.3 min on 16 vCPUs (AMD EPYC).", "r²SCAN single point with band energies, 3 runs (12 atoms, 432 k-points, spin-polarised): from 49 s (bands at 65 k-points) to 77 s (bands at 320 k-points) on 16 vCPUs (AMD EPYC), summing to 2.9 min.", "r²SCAN single point with density of states (12 atoms, 5×5×5 k-mesh, 10×10×10 k-mesh for the density of states, spin-polarised): 32 s on 16 vCPUs (AMD EPYC).", "r²SCAN+SOC single point with density of states (12 atoms, 5×5×5 k-mesh, 10×10×10 k-mesh for the density of states): 2.8 min on 16 vCPUs (AMD EPYC).", "Together these used 7.1 vCPU-hours."]}}